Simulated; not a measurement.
{"formula": "Li2ZnGe", "space_group": "F-43m", "property": "dielectric response", "method": {"name": "r²SCAN perturbation theory, at 0 K", "program": "dft", "known_error": "In our tests against measurements, in r²SCAN, electronic permittivities of main-group and closed-shell compounds were typically 4% too high (65 crystals), and static ones from 20 to 40 were 16% off (20, mostly measured at room temperature)."}, "notes": ["The indices and the reflectance, at normal incidence, hold well below the gap and above the vibrations, and the polarisability is by Clausius and Mossotti's relation.", "Tensors have x along a and y in the plane of a and b, and a Born tensor is that of the atom at its site's listed position, with a row for each direction of the field. An element's sites are numbered in the structure's order.", "The listed frequencies are harmonic, at Γ and transverse, with each degenerate set given once. Stability away from Γ wasn't calculated.", "The static permittivity is for a cell that keeps its shape, so it leaves out any part from a piezoelectric strain.", "The remaining notes are on the crystal's structure and ground state.", "A real form can lie above another if it is made at high pressure or temperature. DFT can also misrank two forms, as r²SCAN puts rutile above anatase, and hcp Co above bcc."], "caution": "Some of these results are doubtful; see the notes after them.", "structure": {"cell": {"a": 6.099}, "sites": [["Li", "4a", 0, 0, 0], ["Li", "4c", 0.25, 0.25, 0.25], ["Zn", "4b", 0.5, 0.5, 0.5], ["Ge", "4d", 0.75, 0.75, 0.75]], "relaxed_in": "r²SCAN", "starting_structure": "a measured one from the Crystallography Open Database"}, "values": {"static_permittivity": 31.9, "electronic_permittivity": 21.7, "ionic_permittivity": 10.2, "refractive_index": 4.66, "principal_refractive_indices": [4.655, 4.655, 4.655], "birefringence": 0.0, "reflectance_below_the_gap": 0.418, "electronic_polarisability_Å3_per_formula_unit": 11.8, "static_permittivity_tensor": [[31.9, 0, 0], [0, 31.9, 0], [0, 0, 31.9]], "electronic_permittivity_tensor": [[21.7, 0, 0], [0, 21.7, 0], [0, 0, 21.7]], "born_charges_e": [{"site": "Li1", "mean": 0.94}, {"site": "Li2", "mean": 1.23}, {"site": "Zn", "mean": 1.27}, {"site": "Ge", "mean": -3.44}], "infrared_active_frequencies_cm-1": [170, 257, 376], "permittivity_that_each_adds": [5.77, 4.39, 0.02], "other_optical_frequencies_cm-1": [], "highest_polar_longitudinal_frequency_cm-1": 376}, "ground_state": {"method": "r²SCAN", "program": "dft", "energy_above_hull_meV_per_atom": 25, "magnetic_order": "none"}, "notes_on_the_results": {"notes": ["The k-mesh may be coarse for the vibrations. It wasn't refined further, since a small error in their forces would change the static permittivity by under 4%.", "The least direct gap is only 0.97 eV in r²SCAN, whose gaps are usually too narrow, so the electronic permittivity and the figures that grow with it may be too large. In our tests r²SCAN's ε∞ was 7% above measurement in GaAs, but 29% in Cu₂O, whose band edge has d states.", "Of the 10.2 that the ions add to the mean permittivity, 5.77 comes from the vibration at 170 cm⁻¹ (kinetic energy 50% Zn and 49% Ge) and 4.39 from that at 257 cm⁻¹ (90% Li). The polar vibrations' mean frequency, weighted by what each adds and taken over inverse squares, is 196 cm⁻¹.", "The lowest optical vibration's kinetic energy is 50% Zn and 49% Ge, and the highest one's 99% Li.", "With so narrow a gap the electronic permittivity can be far off.", "The remaining notes are on the crystal's structure and ground state.", "The crystal lies 25 meV per atom above another structure of this formula, one from the Materials Project in space group P-3m1.", "In r²SCAN, a gap as narrow as this crystal's is often half the real one, or less."]}, "run_times": {"this_property": ["r²SCAN DFPT Γ-point phonons, permittivity and Born charges with their ground state (4 atoms, 7×7×7 k-mesh, 11×11×11 k-mesh for the density and further k-points of its own for the field's response): 21 s on 4 vCPUs (AMD EPYC)."]}}